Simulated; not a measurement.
{"formula": "Fe2Ge3", "space_group": "Pcca", "property": "magnetocrystalline anisotropy and orbital moments", "method": {"name": "r²SCAN with spin–orbit coupling, by second variation with a local stand-in for r²SCAN's exchange–correlation kernel in the spins' response", "program": "dft", "known_error": "Our tests hardly cover such a crystal, and so don't give its error."}, "notes": ["Orbital moments are means over a site's atoms, within atomic spheres, in second variation, and positive where parallel to the atom's spin.", "The finest k-mesh has 2,025 points, with 156 empty bands and a smearing of 0.05 eV.", "The anisotropy is for 0 K, and includes the dipolar energy. We haven't tested the orbital moments against measurements.", "The remaining notes are on the crystal's structure and ground state.", "r²SCAN puts the magnetic metals Cr, Fe and Co too low in energy beside many of their compounds, so one that has been made can seem unstable, most of all where that element is among its competing phases.", "In an intermetallic compound, boride, carbide or silicide of a transition metal, the gap in r²SCAN can be too wide as well as too narrow.", "r²SCAN can choose the wrong magnetic order, or give one to a crystal that really has none."], "caution": "Some of these results are doubtful; see the notes after them.", "values": {"anisotropy_constant_MJ_per_m3": 0.091, "anisotropy_energy_meV_per_magnetic_atom": 0.02, "easy_axis": "b", "hard_axis": "c", "direction_is_clear_of_the_known_error": false, "orbital_moments_μB": {"spins along b": {"Fe1": 0.033, "Fe2": 0.035}, "spins along a": {"Fe1": 0.032, "Fe2": 0.035}}}, "structure": {"cell": {"a": 5.563, "b": 5.574, "c": 9.03}, "sites": [["Fe", "4d", 0.25, 0, 0.0634], ["Fe", "4e", 0.25, 0.5, 0.1882], ["Ge", "4c", 0, 0.1533, 0.25], ["Ge", "8f", 0.0847, 0.3037, 0.9188]], "relaxed_in": "r²SCAN", "starting_structure": "a guess, made by putting other elements into another crystal's structure, and relaxing or resizing it with learned potentials"}, "ground_state": {"method": "r²SCAN", "program": "dft", "energy_above_hull_meV_per_atom": 144, "magnetic_order": "antiferromagnetic"}, "notes_on_the_results": {"notes": ["In the calculated order, spins are opposed in all of the Fe2–Fe2 pairs at 3.00 Å and in all of the Fe1–Fe2 pairs at 3.01 Å. An element's sites are numbered as they come in the structure. The real crystal's pattern can be another.", "These values may be far off, even in sign, since it is an insulator whose Fe has 4 of one spin's d orbitals, and none of the other's, over 80% full.", "Spin–orbit coupling is added to the collinear state by second variation. In r²SCAN the spin moments within atomic spheres are Fe1 ±1.60, Fe2 ±1.82 μB. Without spin–orbit coupling, and on a rough k-mesh, the gap is about 0.5 eV.", "The easiest direction comes out as b. Spins along a cost 0.0199 meV per magnetic atom more, and along c, the hardest, 0.0603. The barrier between the first two is K = 0.091 MJ/m³, to within about 0.012 from the k-points and their smearing. K is less than semilocal functionals usually miss by in an insulator, so which direction is easier isn't settled.", "In meV per magnetic atom, the energy along a less that along b is made of +0.0197 from spin–orbit coupling in second variation and +0.0003 from the dipolar fields of every atom's moment, an anion's too (without a sample's shape). Half the change in each element's spin–orbit energy is Fe +0.0112, Ge +0.0083. That splits what two elements cause together equally between them, and would add up to the first part if second order were exact.", "The DFT code's own check of how the spins respond is poor here, so second variation may be far off a self-consistent result."]}, "run_times": {"this_property": ["r²SCAN single point with force-theorem magnetic anisotropy, 3 runs (20 atoms, 75 k-points, spin-polarised): from 1.9 min to 14 min (2,025-point k-mesh for the non-self-consistent bands) on 16 vCPUs (AMD EPYC), summing to 24 min.", "pymatgen, Ewald sums of magnetic dipoles: 1 s on 4 vCPUs (AMD EPYC).", "Together these used 6.3 vCPU-hours."]}}